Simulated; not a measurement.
{"formula": "Mg2Cd2Te3Se", "space_group": "C2", "property": "Pockels effect", "method": {"name": "r²SCAN perturbation theory for χ⁽²⁾, the Raman tensors and the Born charges, and r²SCAN+rVV10 finite displacements for the vibrations at Γ, in a clamped cell at 0 K and at low optical frequency", "program": "The DFT code, with our own scripts for combining those by Veithen, Gonze and Ghosez's formula", "known_error": "In our tests on ten bulk crystals with gaps over 1.5 eV in r²SCAN, a main entry was typically 16% from the measured one and 0.6 to 1.3 times it, but three or four times off against films of AlN and GaN, and other entries were rougher."}, "notes": ["r is in Voigt's notation, with x along a, y along b and z normal to both. Symmetry gives the entries that aren't listed, and all change sign in the inverted crystal.", "Each largest value is over all polarisations of the light and directions of the field. The field's sense, which isn't given, is the one that makes r positive, and its parts' signs follow that.", "A field E changes the refractive index n by −n³rE/2.", "The electrons' and the ions' parts are given for the six largest entries only.", "The values leave out spin–orbit coupling.", "The remaining notes are on the crystal's structure and ground state.", "The gap in r²SCAN+rVV10 is typically 20 to 30% too narrow, by our tests.", "With spin–orbit coupling a gap in r²SCAN+rVV10 is usually too narrow, so it needn't be nearer the real one than the gap without."], "values": {"largest_r_pm_per_V": 3.83, "largest_n3r_pm_per_V": 54.1, "largest_n3r_over_the_permittivity_along_the_field_pm_per_V": 6.29, "of_the_largest_r": {"light_polarised": "at θ = 74° from z and φ = 140° from x", "field": "at θ = 80° from z and φ = 150° from x", "electrons_part_pm_per_V": 3.17, "ions_part_pm_per_V": 0.66, "clamped_permittivity_along_the_field": 8.59, "vibrations_that_give_most": [{"frequency_cm-1": 58, "part_pm_per_V": 0.44, "kinetic_energy": "48% on Te, 33% on Cd and 11% on Mg"}, {"frequency_cm-1": 70, "part_pm_per_V": 0.25, "kinetic_energy": "45% on Te, 26% on Se, 15% on Cd and 14% on Mg"}, {"frequency_cm-1": 146, "part_pm_per_V": -0.17, "kinetic_energy": "58% on Te and 36% on Cd"}]}, "r_pm_per_V": {"r61": 2.86, "r32": -2.74, "r43": -2.69, "r12": 2.53, "r41": -2.01, "r52": -1.78, "r63": -1.73, "r22": -0.12}, "electrons_parts_pm_per_V": {"r61": 2.29, "r32": -2.35, "r43": -2.35, "r12": 2.29, "r41": -1.56, "r52": -1.56}, "ions_parts_pm_per_V": {"r61": 0.57, "r32": -0.39, "r43": -0.34, "r12": 0.24, "r41": -0.45, "r52": -0.22}, "refractive_indices_for_light_polarised": {"at θ = 42° from z and φ = 180° from x": 2.417, "along b": 2.418, "at θ = 48° from z and φ = 0° from x": 2.421}}, "structure": {"cell": {"a": 14.217, "b": 6.359, "c": 6.354, "beta": 116.51}, "sites": [["Mg", "4c", 0.1182, 0, 0.3837], ["Cd", "4c", 0.1219, 0.5252, 0.8632], ["Te", "2a", 0, 0.2572, 0], ["Te", "4c", 0.2498, 0.2652, 0.7406], ["Se", "2b", 0, 0.77, 0.5]], "relaxed_in": "r²SCAN+rVV10", "starting_structure": "a calculated one from the Open Quantum Materials Database"}, "ground_state": {"method": "r²SCAN+rVV10", "program": "dft", "energy_above_hull_meV_per_atom": 42, "magnetic_order": "none"}, "notes_on_the_results": {"notes": ["The electrons' response keeps r²SCAN's own gap, which is about 2.0 eV on its k-mesh, though a mesh can miss the band edges. The cell is clamped, as above its acoustic resonances, so the part that a piezoelectric strain adds is left out.", "The product n³r is largest for about the same light and field as r.", "The ratio of n³r to the clamped permittivity along the field is largest for about the same light and field as r."]}, "run_times": {"this_property": ["r²SCAN DFPT Raman tensors and χ⁽²⁾ with their ground state (8 atoms, 4×4×4 k-mesh, 7×7×7 k-mesh for the density and further k-points of its own for the field's response): 9.6 min on 16 vCPUs (AMD EPYC).", "r²SCAN+rVV10 finite-difference Γ-point phonons with their ground state (8 atoms, 60 k-points): 1.8 min on 16 vCPUs (AMD EPYC).", "r²SCAN DFPT permittivity and Born charges with their ground state (8 atoms, 60 k-points, 7×7×7 k-mesh for the density and further k-points of its own for the field's response): 2.3 min on 16 vCPUs (AMD EPYC).", "Together these used 3.6 vCPU-hours."]}}